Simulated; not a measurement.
{"material": "amorphous Hf₆₂Ta₃₈ oxide", "nominal_atomic_percent": {"Hf": 19.44, "O": 68.65, "Ta": 11.91}, "how_its_cells_were_made": "The learned potential PET-MAD-S 1.6 cooled 6 melts of about 100 atoms (starting temperature 4400 to 4500 K) at 97 to 99 K/ps, with its pressure corrected to DFT's, to 45% of their starting temperature, and then to 300 K in a few ps. VASP, in r²SCAN+rVV10 without spin, then relaxed each glass's atoms and volume at 0 K. Springs kept the hot anions from pairing. So fast a quench leaves more disorder than a real glass has, and the composition may really crystallise or unmix.", "cell": "Number 3 of 6. One cell's values scatter about the glass's.", "atoms_in_the_cell": {"Hf": 20, "O": 70, "Ta": 12}, "structure": {"method": "A learned potential's quench, last relaxed in r²SCAN+rVV10 by our DFT code.", "cubic_cell_side_angstrom": 10.764, "positions_angstrom": {"Hf": [[8.2, 4.87, 2.72], [2.85, 5.85, 2.48], [5.09, 1.26, 8.33], [8.01, 0.56, 0.96], [5.01, 6.56, 0.35], [2.99, 9.49, 9.17], [5.39, 4.29, 7.7], [2.87, 1.56, 6.09], [0.86, 6.29, 10.47], [8.7, 5.53, 8.64], [5.68, 8.82, 2.68], [3.13, 3.73, 10.72], [8.19, 7.66, 0.69], [2.56, 5.64, 5.75], [6.56, 3.7, 0.45], [5.16, 7.27, 8.07], [5.11, 9.37, 5.96], [0.01, 7.09, 3.17], [5.08, 3.47, 4.27], [8.12, 9.49, 8.55]], "O": [[9.13, 6.57, 2.13], [2.93, 0.79, 8.23], [3.77, 5.03, 4.19], [1.58, 0.42, 2.46], [5.23, 5.6, 9.34], [3.93, 8.69, 4.4], [8.9, 5.25, 6.49], [7.1, 0.57, 8.61], [10.53, 8.18, 0.57], [8.48, 0.01, 5.6], [8.78, 1.84, 10.21], [9.59, 8.66, 7.49], [7.85, 8.79, 2.54], [6.15, 4.5, 5.67], [7.3, 3.91, 9.25], [8.94, 2.5, 6.35], [3.01, 9.88, 0.51], [8.49, 3.44, 1.22], [1.72, 7.8, 9.3], [3.25, 2.23, 4.06], [6.49, 2.53, 7.43], [9.7, 5.24, 10.57], [8.17, 9.69, 10.58], [1.75, 6.45, 4.04], [2.92, 5.94, 0.27], [5.64, 7.31, 5.85], [3.4, 1.89, 0.85], [4.7, 0.5, 6.48], [7.06, 5.74, 0.84], [9.96, 5.38, 4.12], [0.26, 2.73, 1.49], [1.29, 9.76, 7.65], [0.99, 4.51, 6.17], [6.13, 1.73, 0.3], [8.69, 3.33, 4.07], [8.3, 0.65, 3.1], [6.98, 6.06, 3.76], [4.74, 4.48, 0.9], [8.14, 7.4, 9.42], [9.65, 3.57, 8.6], [10.02, 0.05, 1.24], [2.16, 10.66, 5.11], [0.51, 2.79, 4.23], [6.43, 9.54, 4.43], [2.48, 3.88, 2.05], [4.36, 7.19, 2.24], [1.47, 7.25, 6.31], [10.6, 6.36, 8.54], [0.92, 6.08, 1.72], [6.23, 8.1, 0.83], [4.16, 10.42, 2.67], [10.27, 8.95, 3.88], [6.18, 1.78, 4.71], [3.82, 8.71, 7.4], [4.79, 10.6, 9.73], [1.05, 10.29, 9.95], [1.04, 1.88, 6.82], [4.4, 3.06, 9.17], [4.0, 3.2, 6.43], [1.57, 8.58, 2.47], [9.57, 0.54, 8.15], [0.63, 1.99, 9.75], [6.2, 10.51, 1.59], [6.84, 5.97, 7.61], [4.37, 7.99, 9.76], [3.96, 5.8, 7.19], [8.32, 7.79, 5.29], [6.34, 3.69, 2.71], [1.23, 4.29, 10.19], [6.45, 8.94, 7.6]], "Ta": [[7.16, 6.26, 5.61], [4.51, 0.39, 0.79], [8.49, 9.36, 4.28], [10.17, 3.3, 10.64], [1.61, 2.35, 2.83], [7.97, 1.63, 4.68], [10.08, 4.02, 5.48], [2.6, 9.77, 3.57], [0.73, 9.82, 0.96], [0.55, 7.98, 7.71], [0.7, 0.81, 8.33], [8.25, 2.19, 8.26]]}}, "density": {"method": "The volume that VASP's r²SCAN+rVV10 gave after the learned potential's quench.", "known_error": "It was 4% from the measured density (root mean square) in 45 oxide glasses and dense films.", "g_per_cm3": 9.13}, "thermal_conductivity": {"method": "Calculated by the harmonic theory of Allen and Feldman, in r²SCAN+rVV10 without spin, by our plane-wave PAW DFT code. That relaxed the cell's atoms again at its volume, to 0.003 eV/Å, and found its force constants by perturbation theory, at 500 eV and Γ. They were interpolated to 4×4×4 wavevectors, with the long-ranged forces of the Born charges. A mode's diffusivity sums its couplings to the others by the heat flux, and we gave that sum's delta function a Gaussian's standard deviation of 1.1 meV, which is four spacings of the lower half of the modes. The modes have Bose–Einstein statistics, and the structure is frozen at every temperature. Anharmonicity, the long free paths of sound waves, any electrons' heat and a film's interfaces are left out.", "known_error": "It usually reads low, and it failed its check on films. For about 55 bulk oxide glasses at room temperature, it gave a median 0.8 of the measured value, and 0.65 to 1.1 for eight in ten. About a quarter of those were measured as diffusivities, which we multiplied by our own heat capacities. For 19 oxide and nitride films the median was 0.8 too, but that range was 0.5 to 1.6, and it predicted the changes between one laboratory's films no better than assuming none. In–Zn and In–Ga–Zn oxides read 0.45 to 0.75, and no oxide of Hf or Zr could be checked. Other temperatures are nearly unchecked, and the cold values can be much lower still, as Si₃N₄'s was at 100 K.", "at_300_k_w_per_m_k": 0.841, "along_x_y_and_z_at_300_k_w_per_m_k": [0.846, 0.853, 0.823], "by_temperature_w_per_m_k": {"100 K": 0.404, "150 K": 0.563, "200 K": 0.685, "250 K": 0.775, "300 K": 0.841, "400 K": 0.925, "500 K": 0.972, "600 K": 1.0}}, "dielectric_response": {"method": "Perturbation theory in r²SCAN+rVV10 by our DFT code, on a shifted 2×2×2 mesh, with the ions' part from the harmonic modes at Γ. One soft mode can dominate that part in a cell.", "known_error": "These weren't themselves checked against measurements. In 356 oxide cells both constants were a median 2% above those of a method in VASP, whose static constant erred by about 25% against measured oxides. That one was 1.6 to 1.8 times too high for five of nine films with much La or Zr, and only 0.4 to 0.6 of the four highest measured constants, those of Nb₂O₅, SrTa₂O₆, LaLuO₃ and a bismuth borate.", "electronic_dielectric_constant": 4.58, "static_dielectric_constant": 21.9, "mean_born_charges_e": {"Hf": 5.19, "O": -2.51, "Ta": 6.01}}, "run_times": ["r²SCAN+rVV10 relaxation, perturbation theory with a field and Allen–Feldman sums in our DFT code (102 atoms): 950 s on 16 vCPUs (AMD EPYC)."]}